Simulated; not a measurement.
{"formula": "SrCrThN4", "space_group": "P2_1/m", "property": "effective masses", "method": {"name": "r²SCAN without spin–orbit coupling or phonons, as the bare bands' conductivity masses, averaged over each edge's carriers at 300 K", "program": "The DFT code and BoltzTraP2 26.3.1", "known_error": "We have no test on the bands of thorium, whose masses depend strongly on the functional."}, "notes": ["A carrier's mass is the harmonic mean over directions.", "The distance to the next band is the least at one k-point, among the states within 0.1 eV of the edge.", "In reality an actinide's 5f bands are much changed by spin–orbit coupling and by correlation, which are left out, so the figures for any edge that is made of them are only a rough guide.", "Coordinates of k are in the reciprocal axes of the conventional cell.", "The remaining notes are on the crystal's structure and ground state.", "The gap in r²SCAN is typically 20 to 30% too narrow, by our tests."], "values": {"electron_mass_mₑ": 1.8, "electron_masses_by_direction_mₑ": {"along b": 1.2, "along c": 1.2, "normal to the bc plane": 12}, "electron_density_of_states_mass_mₑ": 3.2, "effective_density_of_conduction_states_at_300_K_per_cm3": 1.4e+20, "conduction_bottom_at": "near k = (0.3, 0, −0.05)", "distance_to_the_next_conduction_band_eV": 0.24, "hole_mass_mₑ": 2.2, "hole_masses_by_direction_mₑ": {"at 2° from [101]": 1.4, "along b": 1.8, "at 10° from [10−1]": 30}, "hole_density_of_states_mass_mₑ": 7.3, "effective_density_of_valence_states_at_300_K_per_cm3": 4.9e+20, "valence_top_at": "near k = (0.14, 0.37, −0.15)", "distance_to_the_next_valence_band_eV": 0.0}, "structure": {"cell": {"a": 5.868, "b": 5.501, "c": 7.142, "beta": 106.24}, "sites": [["Sr", "2e", 0.2144, 0.25, 0.4254], ["Cr", "2e", 0.7271, 0.25, 0.8091], ["Th", "2e", 0.2671, 0.25, 0.9419], ["N", "2e", 0.9038, 0.25, 0.0458], ["N", "2e", 0.9233, 0.25, 0.6664], ["N", "4f", 0.4603, 0.5056, 0.219]], "relaxed_in": "r²SCAN", "starting_structure": "a calculated one from the Alexandria database"}, "ground_state": {"method": "r²SCAN", "program": "dft", "energy_above_hull_meV_per_atom": 41, "magnetic_order": "none"}, "run_times": {"this_property": ["r²SCAN single point with band energies, 5 runs (14 atoms, 40 k-points): from 7 s (bands at 77 k-points) to 20 s (bands at 320 k-points) on 16 vCPUs, summing to 59 s.", "r²SCAN single point with band energies (14 atoms, 40 k-points, bands at 2 k-points): 13 s on 4 vCPUs (Intel Xeon).", "BoltzTraP2, band interpolation and Boltzmann transport (14 atoms, 5 bands, 570 irreducible k-points): 5 s on 4 vCPUs (AMD EPYC).", "Together these used 17 vCPU-minutes."]}}